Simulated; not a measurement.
{"pair": "Ru–W", "atomic_numbers": [44, 74], "series": ["Short-range repulsion between Ru and another atom", "Short-range repulsion between W and another atom"], "about": "The energy of two neutral atoms as they're pushed together, over that of the separate atoms in the same method. It sets how an ion scatters and slows in plasma etching, sputtering and implantation. Each value is that of the lowest electronic state found with the nuclei at rest. A real collision can be too fast to stay in that state, and can eject electrons, and in a solid the neighbours change the last few eV.", "method": "All-electron calculations in PySCF, spin-unrestricted, with scalar relativity (spin-free X2C), Gaussian nuclei, density fitting and no spin–orbit coupling. The basis is Dyall's uncontracted all-electron triple-zeta one, to which we added even-tempered diffuse functions, and d and f functions in its gaps. It has no counterpoise correction. Of the functionals, r²SCAN is the main one, and only ωB97M-V has a term for dispersion.", "search": "At each distance r²SCAN searched the spins and the numbers of filled σ, π, δ and φ orbitals, in the like double-zeta basis, with real orbitals and the symmetry C2v. It moved one electron at a time, tried the neighbouring distances' configurations and orbitals, and tried opposite spins on the two atoms. The other methods ranked up to twelve of its configurations within 2 eV of its lowest, in that basis. Its own lowest few and each of theirs were then run in the triple-zeta basis, where each method gives its lowest. They all start from r²SCAN's orbitals, so they can miss a state that it puts higher or lacks, as where Hartree–Fock would part the two spins further, or slide into another of the same symmetry. No solution's stability was tested, so one may be a saddle point, and too high. For each free atom, up to eight within 2 eV were run in every method. A d-block atom was also run from every high-spin filling of its s and d orbitals, and of their hybrids. Under about 100 eV, Hartree–Fock then made a like search of its own for the pair, and gives the lower of its two results. MP2 and CCSD(T) weren't run on that search's states.", "correlated_methods": "CCSD(T) is unrestricted MP2 in the triple-zeta basis, plus the difference between CCSD(T) and MP2 in the double-zeta one, without its highest empty orbitals. For the pair it's the lowest over the configurations that are lowest in r²SCAN, ωB97M-V or MP2. A run with an amplitude over 0.6 has broken down, and isn't counted, for the pair or for an atom. CCSD(T) also needs the same Hartree–Fock determinant in both bases. So under 100 eV it isn't given where a jump in the difference between their MP2 correlation energies suggests otherwise, as at about 0.2% of points. MP2 and CCSD(T) correlate the outer 40 of the 118 electrons, and are given only at distances where a gap still lies between those and the rest. In MP2 tests of four heavy pairs that freeze shallow shells, that raised the repulsion by up to 4% at 20 to 110 eV, and by up to 16% at a few eV.", "formulas": "ZBL, Kr–C and Molière aren't calculations of this pair. They're the general screened Coulomb formulas that simulators of sputtering and implantation use, with the last two on Firsov's screening length, as in SDTrimSP's manual (Mutzke et al., report IPP 2019-02).", "numerical_checks": "A sample of 89 pairs was searched again, about twice as widely. Atoms with open d shells are the hardest to search, and there is one such atom in 39 of those pairs, and two in 14. Of the sample's 1845 distances, the second search was over 0.05 eV lower at 5 (at worst by 0.08 eV, for Mg–La at 2.2 Å, or 4% of its energy of 2.11 eV), and the first at 4 (at worst by 0.12 eV, for Br–Zr at 2 Å, or 7.1% of its energy of -1.67 eV). At 24 test geometries of 12 pairs, a much finer grid, exact integrals on the same density, and dropping fewer nearly dependent functions each moved r²SCAN's repulsion by at most 0.004 eV, and at most 0.7%.", "lab_check": "This sort of pair hasn't been checked against measurements, which we have only for pairs of noble gases. Pairs of noble gases missed our check against 26 curves of 14 pairs, which were fitted to the scattering of fast beams between 1954 and 1974, and mostly come from one review (Leonas, Sov. Phys. Usp. 15, 266 (1973)). At the middles of those curves, from 0.4 to 78 eV, r²SCAN's closest approach is off by a mean 5.4% (the mark was 5%, the signed mean is +3.7% and the worst 13%), CCSD(T)'s by 5.4% and the ZBL formula's by 9.7%. In its changes between pairs, of a mean 0.61 Å, r²SCAN is off by 21% (the mark was a third), with the right sign in 219 of the 222 over 0.1 Å.", "doubts": ["All the methods lack spin–orbit coupling, which is strong in W. In rough tests of six pairs with W, Pt, Pb or Bi (smeared r²SCAN without spin, in the double-zeta basis), it raised the repulsion by 8 to 48% at 2 to 5 eV, and moved it by up to 5% near 35 eV, and by at most 0.6% over 200 eV. So the last few eV are probably too low, and the free atom's spin needn't be the real one's.", "Some of these results are doubtful; see the notes after them."], "free_atoms_in_r²SCAN": {"Ru": {"spin": 4, "highest_filled_level_eV": -4.29}, "W": {"spin": 6, "highest_filled_level_eV": -4.3}}, "energies_eV": [{"distance_Å": 0.35, "r²SCAN": 10809.6, "LDA": 10784.9, "PBE0": 10804.1, "ωB97M-V": 10808.7, "Hartree–Fock": 10822.8, "ZBL": 11808.1, "Kr–C": 10555.3, "Molière": 12124.7}, {"distance_Å": 0.4, "r²SCAN": 7394.5, "LDA": 7374.1, "PBE0": 7389.6, "ωB97M-V": 7393.4, "Hartree–Fock": 7403.1, "ZBL": 8106.3, "Kr–C": 7171.8, "Molière": 8618.5}, {"distance_Å": 0.45, "r²SCAN": 5142.2, "LDA": 5125.8, "PBE0": 5138.2, "ωB97M-V": 5141.0, "Hartree–Fock": 5147.7, "ZBL": 5723.5, "Kr–C": 5006.3, "Molière": 6253.9}, {"distance_Å": 0.5, "r²SCAN": 3616.7, "LDA": 3603.7, "PBE0": 3613.8, "ωB97M-V": 3615.8, "Hartree–Fock": 3619.9, "ZBL": 4133.9, "Kr–C": 3573.6, "Molière": 4607.3}, {"distance_Å": 0.6, "r²SCAN": 1926.1, "LDA": 1916.5, "PBE0": 1924.5, "ωB97M-V": 1925.6, "Hartree–Fock": 1929.4, "ZBL": 2273.1, "Kr–C": 1919.8, "Molière": 2582.7}, {"distance_Å": 0.7, "r²SCAN": 1096.0, "LDA": 1088.6, "PBE0": 1095.1, "ωB97M-V": 1095.9, "Hartree–Fock": 1100.4, "ZBL": 1317.7, "Kr–C": 1087.7, "Molière": 1492.2}, {"distance_Å": 0.8, "r²SCAN": 636.4, "LDA": 630.3, "PBE0": 636.0, "ωB97M-V": 636.4, "Hartree–Fock": 641.5, "ZBL": 794.6, "Kr–C": 640.0, "Molière": 880.6}, {"distance_Å": 0.9, "r²SCAN": 371.9, "LDA": 366.9, "PBE0": 371.7, "ωB97M-V": 371.9, "Hartree–Fock": 377.2, "ZBL": 494.4, "Kr–C": 387.0, "Molière": 528.1}, {"distance_Å": 1.0, "r²SCAN": 219.5, "LDA": 215.3, "PBE0": 219.5, "ωB97M-V": 219.5, "Hartree–Fock": 224.7, "ZBL": 315.9, "Kr–C": 238.7, "Molière": 320.6}, {"distance_Å": 1.1, "r²SCAN": 130.4, "LDA": 126.6, "PBE0": 130.5, "ωB97M-V": 130.4, "Hartree–Fock": 135.7, "MP2": 127.1, "CCSD(T)": 129.3, "ZBL": 206.6, "Kr–C": 149.5, "Molière": 196.7}, {"distance_Å": 1.2, "r²SCAN": 76.81, "LDA": 73.12, "PBE0": 76.87, "ωB97M-V": 76.75, "Hartree–Fock": 82.65, "MP2": 73.34, "CCSD(T)": 75.89, "ZBL": 138.0, "Kr–C": 94.66, "Molière": 121.6}, {"distance_Å": 1.3, "r²SCAN": 43.73, "LDA": 40.13, "PBE0": 43.86, "ωB97M-V": 43.71, "Hartree–Fock": 50.19, "MP2": 40.27, "CCSD(T)": 42.86, "ZBL": 93.88, "Kr–C": 60.48, "Molière": 75.74}, {"distance_Å": 1.4, "r²SCAN": 23.47, "LDA": 19.95, "PBE0": 23.71, "ωB97M-V": 23.55, "Hartree–Fock": 30.4, "MP2": 19.78, "CCSD(T)": 22.64, "ZBL": 64.99, "Kr–C": 38.92, "Molière": 47.45}, {"distance_Å": 1.5, "r²SCAN": 11.22, "LDA": 7.754, "PBE0": 11.58, "ωB97M-V": 11.44, "Hartree–Fock": 18.41, "MP2": 6.996, "CCSD(T)": 10.43, "ZBL": 45.69, "Kr–C": 25.19, "Molière": 29.88}, {"distance_Å": 1.6, "r²SCAN": 3.994, "LDA": 0.571, "PBE0": 4.445, "ωB97M-V": 4.376, "Hartree–Fock": 11.43, "MP2": -0.894, "CCSD(T)": 3.206, "ZBL": 32.58, "Kr–C": 16.39, "Molière": 18.9}, {"distance_Å": 1.8, "r²SCAN": -2.272, "LDA": -5.667, "PBE0": -1.954, "ωB97M-V": -2.044, "Hartree–Fock": 5.077, "MP2": -5.664, "CCSD(T)": -2.818, "ZBL": 17.16, "Kr–C": 7.019, "Molière": 7.646}, {"distance_Å": 2.0, "r²SCAN": -3.64, "LDA": -6.914, "PBE0": -3.252, "ωB97M-V": -3.353, "Hartree–Fock": 2.456, "MP2": -6.998, "CCSD(T)": -4.106, "ZBL": 9.4, "Kr–C": 3.045, "Molière": 3.132}], "closest_approach": {"about": "The turning point of a head-on collision with that energy in the centre-of-mass frame, by interpolating each method's energies.", "values": [{"energy_eV": 1, "distance_Å": {"r²SCAN": 1.666, "LDA": 1.592, "PBE0": 1.675, "ωB97M-V": 1.673, "MP2": 1.567, "CCSD(T)": 1.648, "ZBL": 2.823, "Kr–C": 2.271, "Molière": 2.259}, "formulas'_errors_in_%_of_r²SCAN's_distance": {"ZBL": 69.5, "Kr–C": 36.3, "Molière": 35.6}, "of_the_methods_but_Hartree–Fock": {"spread_in_%_of_r²SCAN's_distance": 6.5, "against_ZBL": "all stop the atoms closer together"}}, {"energy_eV": 3, "distance_Å": {"r²SCAN": 1.62, "LDA": 1.559, "PBE0": 1.629, "ωB97M-V": 1.627, "Hartree–Fock": 1.943, "MP2": 1.541, "CCSD(T)": 1.604, "ZBL": 2.407, "Kr–C": 2.004, "Molière": 2.01}, "formulas'_errors_in_%_of_r²SCAN's_distance": {"ZBL": 48.6, "Kr–C": 23.7, "Molière": 24.1}, "of_the_methods_but_Hartree–Fock": {"spread_in_%_of_r²SCAN's_distance": 5.4, "against_ZBL": "all stop the atoms closer together"}}, {"energy_eV": 10, "distance_Å": {"r²SCAN": 1.514, "LDA": 1.477, "PBE0": 1.518, "ωB97M-V": 1.516, "Hartree–Fock": 1.631, "MP2": 1.472, "CCSD(T)": 1.505, "ZBL": 1.979, "Kr–C": 1.716, "Molière": 1.74}, "formulas'_errors_in_%_of_r²SCAN's_distance": {"ZBL": 30.7, "Kr–C": 13.4, "Molière": 15.0}, "of_the_methods_but_Hartree–Fock": {"spread_in_%_of_r²SCAN's_distance": 3.0, "against_ZBL": "all stop the atoms closer together"}}, {"energy_eV": 30, "distance_Å": {"r²SCAN": 1.362, "LDA": 1.344, "PBE0": 1.363, "ωB97M-V": 1.362, "Hartree–Fock": 1.403, "MP2": 1.344, "CCSD(T)": 1.358, "ZBL": 1.625, "Kr–C": 1.46, "Molière": 1.499}, "formulas'_errors_in_%_of_r²SCAN's_distance": {"ZBL": 19.3, "Kr–C": 7.2, "Molière": 10.1}, "of_the_methods_but_Hartree–Fock": {"spread_in_%_of_r²SCAN's_distance": 1.4, "against_ZBL": "all stop the atoms closer together"}}, {"energy_eV": 100, "distance_Å": {"r²SCAN": 1.151, "LDA": 1.144, "PBE0": 1.151, "ωB97M-V": 1.151, "Hartree–Fock": 1.162, "MP2": 1.144, "CCSD(T)": 1.149, "ZBL": 1.283, "Kr–C": 1.188, "Molière": 1.241}, "formulas'_errors_in_%_of_r²SCAN's_distance": {"ZBL": 11.5, "Kr–C": 3.2, "Molière": 7.9}, "of_the_methods_but_Hartree–Fock": {"spread_in_%_of_r²SCAN's_distance": 0.6, "against_ZBL": "all stop the atoms closer together"}}, {"energy_eV": 300, "distance_Å": {"r²SCAN": 0.941, "LDA": 0.938, "PBE0": 0.941, "ωB97M-V": 0.941, "Hartree–Fock": 0.944, "ZBL": 1.012, "Kr–C": 0.952, "Molière": 1.013}, "formulas'_errors_in_%_of_r²SCAN's_distance": {"ZBL": 7.6, "Kr–C": 1.2, "Molière": 7.8}, "of_the_methods_but_Hartree–Fock": {"spread_in_%_of_r²SCAN's_distance": 0.3, "against_ZBL": "all stop the atoms closer together"}}, {"energy_eV": 1000, "distance_Å": {"r²SCAN": 0.717, "LDA": 0.715, "PBE0": 0.717, "ωB97M-V": 0.717, "Hartree–Fock": 0.718, "ZBL": 0.754, "Kr–C": 0.715, "Molière": 0.776}, "formulas'_errors_in_%_of_r²SCAN's_distance": {"ZBL": 5.2, "Kr–C": -0.2, "Molière": 8.2}, "of_the_methods_but_Hartree–Fock": {"spread_in_%_of_r²SCAN's_distance": 0.2, "against_ZBL": "all stop the atoms closer together"}}, {"energy_eV": 3000, "distance_Å": {"r²SCAN": 0.528, "LDA": 0.528, "PBE0": 0.528, "ωB97M-V": 0.528, "Hartree–Fock": 0.528, "ZBL": 0.552, "Kr–C": 0.527, "Molière": 0.574}, "formulas'_errors_in_%_of_r²SCAN's_distance": {"ZBL": 4.6, "Kr–C": -0.2, "Molière": 8.6}, "of_the_methods_but_Hartree–Fock": {"spread_in_%_of_r²SCAN's_distance": 0.1, "against_ZBL": "all stop the atoms closer together"}}]}, "momentum_transfer_cross_section": {"about": "The classical scattering integral of 1 − cos θ over the impact area, at that energy in the centre-of-mass frame, by our own quadrature. A calculated curve counts only where it's positive, so the pair's attraction is left out. The nuclear stopping is the energy that the moving atom loses to one at rest, integrated over the impact area, and so is that area times half its loss in a head-on collision. It's for the elements' mean masses, and leaves out electronic stopping.", "values": [{"energy_eV": 100, "area_Å²": {"r²SCAN": 4.67, "LDA": 4.61, "PBE0": 4.67, "ωB97M-V": 4.67, "MP2": 4.62, "CCSD(T)": 4.66, "ZBL": 5.94, "Kr–C": 5.01, "Molière": 5.41}, "formulas'_errors_in_%_of_r²SCAN's_area": {"ZBL": 27.2, "Kr–C": 7.3, "Molière": 15.7}, "nuclear_stopping": {"Ru on W": {"energy_in_the_laboratory_eV": 155, "eV_Å²": {"r²SCAN": 332.0, "ZBL": 422.0}}, "W on Ru": {"energy_in_the_laboratory_eV": 282, "eV_Å²": {"r²SCAN": 603.0, "ZBL": 767.0}}}}, {"energy_eV": 300, "area_Å²": {"r²SCAN": 3.21, "LDA": 3.19, "PBE0": 3.21, "ωB97M-V": 3.21, "ZBL": 3.76, "Kr–C": 3.31, "Molière": 3.69}, "formulas'_errors_in_%_of_r²SCAN's_area": {"ZBL": 17.2, "Kr–C": 3.0, "Molière": 15.0}, "nuclear_stopping": {"Ru on W": {"energy_in_the_laboratory_eV": 465, "eV_Å²": {"r²SCAN": 683.0, "ZBL": 801.0}}, "W on Ru": {"energy_in_the_laboratory_eV": 846, "eV_Å²": {"r²SCAN": 1240.0, "ZBL": 1460.0}}}}, {"energy_eV": 1000, "area_Å²": {"r²SCAN": 1.93, "LDA": 1.93, "PBE0": 1.93, "ωB97M-V": 1.93, "ZBL": 2.15, "Kr–C": 1.93, "Molière": 2.24}, "formulas'_errors_in_%_of_r²SCAN's_area": {"ZBL": 11.2, "Kr–C": -0.1, "Molière": 16.1}, "nuclear_stopping": {"Ru on W": {"energy_in_the_laboratory_eV": 1550, "eV_Å²": {"r²SCAN": 1370.0, "ZBL": 1520.0}}, "W on Ru": {"energy_in_the_laboratory_eV": 2819, "eV_Å²": {"r²SCAN": 2490.0, "ZBL": 2770.0}}}}, {"energy_eV": 3000, "area_Å²": {"r²SCAN": 1.09, "LDA": 1.09, "PBE0": 1.09, "ωB97M-V": 1.09, "ZBL": 1.2, "Kr–C": 1.09, "Molière": 1.29}, "formulas'_errors_in_%_of_r²SCAN's_area": {"ZBL": 9.4, "Kr–C": -0.6, "Molière": 17.9}, "nuclear_stopping": {"Ru on W": {"energy_in_the_laboratory_eV": 4649, "eV_Å²": {"r²SCAN": 2330.0, "ZBL": 2550.0}}, "W on Ru": {"energy_in_the_laboratory_eV": 8457, "eV_Å²": {"r²SCAN": 4230.0, "ZBL": 4630.0}}}}]}, "electronic_states": {"about": "In r²SCAN. The screening is the energy as a share of the bare nuclei's repulsion. The spin is the excess of electrons with one spin over those with the other, or 2S. Where S² is well over S(S + 1), the determinant mixes several spin states, and its spin needn't be the true ground state's. Other methods' spins are given where their lowest configuration's differs. A dipole is positive if the second atom's end is. The next configuration's energy is over the lowest's, and is given only where one that was run lies within 1 eV. It has to differ in its numbers of σ, π, δ or φ electrons, or of doubly filled orbitals.", "values": [{"distance_Å": 0.35, "screening": 0.0807, "electrons": "41 σ, 48 π, 24 δ, 5 φ", "spin": 2, "S²": 2.0, "highest_filled_level_eV": -3.54, "dipole_D": 2.74, "starts_tried": 15}, {"distance_Å": 0.4, "screening": 0.0631, "electrons": "42 σ, 48 π, 24 δ, 4 φ", "spin": 0, "S²": 0.81, "highest_filled_level_eV": -3.44, "dipole_D": -1.17, "next_configuration_eV": 0.77, "starts_tried": 26}, {"distance_Å": 0.45, "screening": 0.0494, "electrons": "42 σ, 50 π, 22 δ, 4 φ", "spin": 4, "S²": 6.02, "highest_filled_level_eV": -3.5, "dipole_D": -2.83, "next_configuration_eV": 0.11, "starts_tried": 24}, {"distance_Å": 0.5, "screening": 0.0386, "electrons": "43 σ, 50 π, 21 δ, 4 φ", "spin": 4, "S²": 6.0, "highest_filled_level_eV": -3.55, "dipole_D": 0.57, "next_configuration_eV": 0.35, "starts_tried": 34}, {"distance_Å": 0.6, "screening": 0.0246, "electrons": "43 σ, 50 π, 21 δ, 4 φ", "spin": 4, "S²": 6.0, "highest_filled_level_eV": -2.54, "dipole_D": -1.86, "spin_in_other_methods": {"LDA": 2, "PBE0": 2, "ωB97M-V": 2}, "next_configuration_eV": 0.06, "starts_tried": 24}, {"distance_Å": 0.7, "screening": 0.0164, "electrons": "44 σ, 50 π, 20 δ, 4 φ", "spin": 4, "S²": 6.0, "highest_filled_level_eV": -4.23, "dipole_D": 0.52, "next_configuration_eV": 0.87, "starts_tried": 21}, {"distance_Å": 0.8, "screening": 0.0109, "electrons": "44 σ, 50 π, 20 δ, 4 φ", "spin": 2, "S²": 2.58, "highest_filled_level_eV": -4.7, "dipole_D": -0.01, "spin_in_other_methods": {"Hartree–Fock": 4}, "next_configuration_eV": 0.19, "starts_tried": 21}, {"distance_Å": 0.9, "screening": 0.00714, "electrons": "44 σ, 50 π, 20 δ, 4 φ", "spin": 2, "S²": 2.29, "highest_filled_level_eV": -4.53, "dipole_D": 0.21, "spin_in_other_methods": {"Hartree–Fock": 4}, "next_configuration_eV": 0.46, "starts_tried": 17}, {"distance_Å": 1.0, "screening": 0.00468, "electrons": "44 σ, 50 π, 20 δ, 4 φ", "spin": 2, "S²": 2.2, "highest_filled_level_eV": -4.39, "dipole_D": 0.25, "spin_in_other_methods": {"Hartree–Fock": 4}, "next_configuration_eV": 0.51, "starts_tried": 17}, {"distance_Å": 1.1, "screening": 0.00306, "electrons": "44 σ, 50 π, 20 δ, 4 φ", "spin": 2, "S²": 2.21, "highest_filled_level_eV": -4.26, "dipole_D": 0.17, "spin_in_other_methods": {"Hartree–Fock": 4}, "next_configuration_eV": 0.16, "starts_tried": 22}, {"distance_Å": 1.2, "screening": 0.00197, "electrons": "45 σ, 48 π, 21 δ, 4 φ", "spin": 2, "S²": 2.01, "highest_filled_level_eV": -3.53, "dipole_D": -0.09, "next_configuration_eV": 0.04, "starts_tried": 33}, {"distance_Å": 1.3, "screening": 0.00121, "electrons": "45 σ, 48 π, 21 δ, 4 φ", "spin": 2, "S²": 2.01, "highest_filled_level_eV": -3.67, "dipole_D": -0.19, "next_configuration_eV": 0.43, "starts_tried": 33}, {"distance_Å": 1.4, "screening": 0.000701, "electrons": "45 σ, 48 π, 21 δ, 4 φ", "spin": 2, "S²": 2.01, "highest_filled_level_eV": -3.7, "dipole_D": 0.0, "next_configuration_eV": 0.6, "starts_tried": 28}, {"distance_Å": 1.5, "screening": 0.000359, "electrons": "45 σ, 48 π, 21 δ, 4 φ", "spin": 2, "S²": 2.01, "highest_filled_level_eV": -3.72, "dipole_D": 0.36, "spin_in_other_methods": {"MP2": 0}, "next_configuration_eV": 0.42, "starts_tried": 28}, {"distance_Å": 1.6, "screening": 0.000136, "electrons": "45 σ, 48 π, 21 δ, 4 φ", "spin": 2, "S²": 2.02, "highest_filled_level_eV": -3.75, "dipole_D": 0.76, "spin_in_other_methods": {"MP2": 0}, "next_configuration_eV": 0.26, "starts_tried": 32}, {"distance_Å": 1.8, "screening": -8.72e-05, "electrons": "44 σ, 48 π, 22 δ, 4 φ", "spin": 2, "S²": 2.1, "highest_filled_level_eV": -2.88, "dipole_D": -0.95, "spin_in_other_methods": {"Hartree–Fock": 0, "MP2": 0}, "next_configuration_eV": 0.04, "starts_tried": 34}, {"distance_Å": 2.0, "screening": -0.000155, "electrons": "44 σ, 48 π, 22 δ, 4 φ", "spin": 2, "S²": 2.18, "highest_filled_level_eV": -3.18, "dipole_D": -0.55, "spin_in_other_methods": {"Hartree–Fock": 0, "MP2": 0}, "next_configuration_eV": 0.18, "starts_tried": 36}]}, "convergence_with_the_basis": [{"distance_Å": 0.5, "r²SCAN_eV": {"double_zeta": 3646.3, "triple_zeta": 3616.7, "quadruple_zeta": 3609.0}, "triple_over_quadruple_in_%": 0.2}, {"distance_Å": 0.9, "r²SCAN_eV": {"double_zeta": 377.8, "triple_zeta": 371.9, "quadruple_zeta": 369.3}, "triple_over_quadruple_in_%": 0.7}, {"distance_Å": 1.4, "r²SCAN_eV": {"double_zeta": 24.26, "triple_zeta": 23.47, "quadruple_zeta": 23.16}, "triple_over_quadruple_in_%": 1.3}, {"distance_Å": 1.6, "r²SCAN_eV": {"double_zeta": 4.359, "triple_zeta": 3.994, "quadruple_zeta": 3.882}, "triple_over_quadruple_in_%": 2.9}], "against_VASP": {"about": "How close VASP's PAW files can come. These are other runs than those above: r²SCAN without spin and with Fermi smearing of 0.3 eV, for the pair and its atoms, so that both codes treat spin and occupations alike. The values are free energies. VASP had its PBE-made files, a cubic box of 11 Å and the stated cutoff. Its error is against PySCF with all electrons, and includes those of its frozen cores, its overlapping spheres, its cutoff and its box, and that of PySCF's basis. The box's reached 3.5% in tests with Cs, at 3 eV. VASP's error is given as a percentage only where the all-electron repulsion is over 3 eV. A null is a run that didn't converge or finish, as VASP's may not where its spheres overlap far.", "values": [{"distance_Å": 1.1, "all_electrons_eV": 126.0, "VASP_eV": {"Ru and W at 400 eV": 26.72, "Ru_pv and W_sv at 400 eV": 135.6, "Ru_sv_GW and W_sv_GW at 900 eV": 138.2}, "error_in_%": {"Ru and W at 400 eV": -78.8, "Ru_pv and W_sv at 400 eV": 7.6, "Ru_sv_GW and W_sv_GW at 900 eV": 9.7}}, {"distance_Å": 1.2, "all_electrons_eV": 72.28, "VASP_eV": {"Ru and W at 400 eV": 12.15, "Ru_pv and W_sv at 400 eV": 78.62, "Ru_sv_GW and W_sv_GW at 900 eV": 79.75}, "error_in_%": {"Ru and W at 400 eV": -83.2, "Ru_pv and W_sv at 400 eV": 8.8, "Ru_sv_GW and W_sv_GW at 900 eV": 10.3}}, {"distance_Å": 1.3, "all_electrons_eV": 39.39, "VASP_eV": {"Ru and W at 400 eV": 3.812, "Ru_pv and W_sv at 400 eV": 43.45, "Ru_sv_GW and W_sv_GW at 900 eV": 43.3}, "error_in_%": {"Ru and W at 400 eV": -90.3, "Ru_pv and W_sv at 400 eV": 10.3, "Ru_sv_GW and W_sv_GW at 900 eV": 9.9}}, {"distance_Å": 1.4, "all_electrons_eV": 19.22, "VASP_eV": {"Ru and W at 400 eV": -1.127, "Ru_pv and W_sv at 400 eV": 21.95, "Ru_sv_GW and W_sv_GW at 900 eV": 21.07}, "error_in_%": {"Ru and W at 400 eV": -105.9, "Ru_pv and W_sv at 400 eV": 14.2, "Ru_sv_GW and W_sv_GW at 900 eV": 9.6}}, {"distance_Å": 1.5, "all_electrons_eV": 6.985, "VASP_eV": {"Ru and W at 400 eV": -4.472, "Ru_pv and W_sv at 400 eV": 8.955, "Ru_sv_GW and W_sv_GW at 900 eV": 7.829}, "error_in_%": {"Ru and W at 400 eV": -164.0, "Ru_pv and W_sv at 400 eV": 28.2, "Ru_sv_GW and W_sv_GW at 900 eV": 12.1}}, {"distance_Å": 1.6, "all_electrons_eV": -0.255, "VASP_eV": {"Ru and W at 400 eV": -6.6, "Ru_pv and W_sv at 400 eV": 1.213, "Ru_sv_GW and W_sv_GW at 900 eV": 0.14}}, {"distance_Å": 1.8, "all_electrons_eV": -6.536, "VASP_eV": {"Ru and W at 400 eV": -8.398, "Ru_pv and W_sv at 400 eV": -5.821, "Ru_sv_GW and W_sv_GW at 900 eV": -6.444}}, {"distance_Å": 2.0, "all_electrons_eV": -7.726, "VASP_eV": {"Ru and W at 400 eV": -8.27, "Ru_pv and W_sv at 400 eV": -7.484, "Ru_sv_GW and W_sv_GW at 900 eV": -7.705}}, {"distance_Å": 2.2, "all_electrons_eV": -7.054, "VASP_eV": {"Ru and W at 400 eV": -7.193, "Ru_pv and W_sv at 400 eV": -6.985, "Ru_sv_GW and W_sv_GW at 900 eV": -7.042}}, {"distance_Å": 2.4, "all_electrons_eV": -5.835, "VASP_eV": {"Ru and W at 400 eV": -5.858, "Ru_pv and W_sv at 400 eV": -5.807, "Ru_sv_GW and W_sv_GW at 900 eV": -5.821}}]}, "notes_on_the_results": {"doubts": ["At 1.1, 2 Å a coupled-cluster amplitude is over 0.25, so one determinant describes the pair poorly, and MP2 and CCSD(T) are less sure there.", "At 1.4, 1.5, 1.6, 1.8, 2 Å MP2 is over 1.5 eV and over 10% from CCSD(T), so its second order isn't enough there."]}, "run_times": ["a free atom's levels in PySCF, in r²SCAN and then Hartree–Fock, to choose its frozen core, 2 runs (1 atoms): 18 to 31 s each on 16 vCPUs (AMD EPYC).", "all-electron runs of a free atom in PySCF: a search of its configurations in r²SCAN, and then LDA, PBE0, ωB97M-V, Hartree–Fock, MP2 and CCSD(T), 2 runs (1 atoms): 366 to 635 s each on 16 vCPUs (AMD EPYC, Intel Xeon).", "all-electron runs of the pair at each distance in PySCF: a search of its configurations in r²SCAN, and then LDA, PBE0, ωB97M-V, Hartree–Fock, MP2 and CCSD(T) (2 atoms): 18,693 s on 32 vCPUs (AMD EPYC).", "a search of the pair's configurations, in all-electron Hartree–Fock in PySCF (2 atoms): 4,272 s on 32 vCPUs (AMD EPYC).", "all-electron runs of a free atom in PySCF, from each high-spin filling of its s and d orbitals: r²SCAN, LDA, PBE0, ωB97M-V, Hartree–Fock, MP2 and CCSD(T), 2 runs (1 atoms): 236 to 484 s each on 16 vCPUs (AMD EPYC, Intel Xeon).", "all-electron r²SCAN single points without spin in PySCF, of the pair and its atoms (2 atoms): 951 s on 16 vCPUs (AMD EPYC)."]}